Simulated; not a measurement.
{"formula": "Ca6AuZn5", "space_group": "Cmmm", "property": "relaxed structure and formation energy", "method": {"name": "r²SCAN", "program": "dft", "known_error": "On alloys and other crystals with few anions or none in our tests, it missed measured formation enthalpies by 0.05 eV per atom and volumes by 1.5% on average. Its competing phases and elements may have used any of our builds. Put on one zero, their energies agreed within 0.13 meV per atom in nine of ten, but about one magnetic run in fifty ended in another state."}, "notes": ["A learned potential took the relaxation's first steps, and DFT finished it. No distortion of lower symmetry was looked for, except any that an order of spins or orbitals brings, so the crystal may be unstable against one.", "The values with spin–orbit coupling rest on a further run, with no atom moved. All the others leave it out.", "The hull is built from a list of measured and predicted phases of these elements, in the same method. Most of those were relaxed by a learned potential and then loosely by DFT, which in a few left the potential's cell as it was.", "In our tests the cohesive energies of 22 transition metals missed by 0.4 eV per atom on average, and a compound carries its elements' errors in proportion.", "The states at the Fermi level are averaged over about 0.1 eV.", "A label such as Ca1 counts that element's sites, in the structure's order.", "The formation energy is relative to fcc Ca, fcc Au and hcp Zn.", "Our list of phases has no other structure of this formula, so none was compared."], "values": {"formation_energy_eV_per_atom": -0.325, "energy_above_hull_meV_per_atom": 45, "cohesive_energy_eV_per_atom": 2.26, "band_gap_eV": 0.0, "states_at_fermi_level_per_eV_per_atom": 0.6, "unenhanced_sommerfeld_coefficient_mJ_per_K2_per_mol_of_atoms": 1.41, "density_g_per_cm3": 4.37, "volume_Å3_per_atom": 24.18, "magnetic_order": "none", "formation_energy_with_spin_orbit_eV_per_atom": -0.326, "band_gap_with_spin_orbit_eV": 0.0, "states_at_fermi_level_with_spin_orbit_per_eV_per_atom": 0.61, "dimensions_of_bonding": 3, "is_polar": false, "nearest_neighbours_Å": {"Ca–Zn": 3.09, "Ca–Au": 3.12}, "neighbours": {"Ca1": "2 Au at 3.13 Å, 6 Zn (2 at 3.17, 2 at 3.18 and 2 at 3.24 Å) and 6 Ca (1 at 3.57, 4 at 3.62 and 1 at 3.71 Å)", "Ca2": "7 Zn at 3.09 to 3.19 Å, 1 Au at 3.12 Å and 6 Ca (3 at 3.62, 1 at 3.66 and 2 at 3.70 Å)", "Au": "8 Ca (4 at 3.12 and 4 at 3.13 Å) [cube]", "Zn1": "8 Ca (4 at 3.13 and 4 at 3.17 Å)", "Zn2": "8 Ca (2 at 3.09, 4 at 3.15 and 2 at 3.24 Å)", "Zn3": "8 Ca (4 at 3.16, 2 at 3.18 and 2 at 3.19 Å)"}, "shortest_distances_of_other_pairs_Å": {"Zn–Zn": 3.48, "Au–Zn": 3.64}, "lowest_mixture_of_other_formulas": [{"formula": "CaZn2", "space_group": "Imma", "share_of_atoms": 0.375, "formation_energy_eV_per_atom": -0.318, "structure_is_from": "the Materials Project"}, {"formula": "CaZn", "space_group": "Pnma", "share_of_atoms": 0.333, "formation_energy_eV_per_atom": -0.252, "structure_is_by_analogy": true}, {"formula": "Ca5Au2", "space_group": "C2/c", "share_of_atoms": 0.292, "formation_energy_eV_per_atom": -0.573, "structure_is_from": "the Materials Project"}], "energy_above_that_mixture_meV_per_atom": 45}, "structure": {"cell": {"a": 5.148, "b": 15.485, "c": 7.28}, "sites": [["Ca", "4k", 0, 0, 0.245], ["Ca", "8n", 0, 0.3358, 0.2487], ["Au", "2b", 0.5, 0, 0], ["Zn", "2c", 0.5, 0, 0.5], ["Zn", "4i", 0, 0.1745, 0], ["Zn", "4j", 0, 0.1667, 0.5]], "relaxed_in": "r²SCAN", "before_relaxation": {"source": "a calculated one from the Alexandria database", "space_group": "Cmmm", "cell": {"a": 5.233, "b": 15.679, "c": 7.239}, "sites": [["Ca", "4k", 0, 0, 0.2462], ["Ca", "8n", 0, 0.3352, 0.2492], ["Au", "2b", 0.5, 0, 0], ["Zn", "2c", 0.5, 0, 0.5], ["Zn", "4i", 0, 0.1719, 0], ["Zn", "4j", 0, 0.1662, 0.5]]}}, "notes_on_the_results": {"notes": ["The relaxed crystal is itself among the listed phases, one from Alexandria.", "No lower state came from starting with parallel or opposed spins."]}, "run_times": {"relaxation_and_ground_state": ["The learned potential PET-MAD, first guess at the structure, which DFT may not use (12 atoms): 13 s on 4 vCPUs (AMD EPYC).", "r²SCAN single point, 2 runs (12 atoms): 14 s (144 k-points, light settings) and 33 s (48 k-points, spin-polarised) on 4 vCPUs (AMD EPYC).", "r²SCAN single point, 9 runs (12 atoms): from 9 s to 20 s (both of those: 144 k-points, spin-polarised, light settings) on 16 vCPUs, summing to 1.8 min.", "r²SCAN relaxation (12 atoms, 144 k-points, 5 steps): 13 s on 16 vCPUs (AMD EPYC).", "r²SCAN single point with band energies (12 atoms, 160 k-points, bands at 152 k-points): 26 s on 16 vCPUs (AMD EPYC).", "r²SCAN single point with density of states (12 atoms, 72 k-points, 576-point k-mesh for the density of states): 15 s on 16 vCPUs (AMD EPYC).", "r²SCAN+SOC single point with density of states (12 atoms, 72 k-points, 576-point k-mesh for the density of states): 48 s on 16 vCPUs (AMD EPYC).", "Together these used 60 vCPU-minutes."]}}